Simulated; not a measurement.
{"material": "amorphous SiO₂/largely crystalline HfO₂ with an oxide layer of 50% Yb and 50% Zr, at 3.6×10¹⁴ cations/cm²", "family": "thinner and thicker dipole layers between amorphous silica and largely crystalline hafnia", "design": {"dopant": "Zr", "codopant": "Yb", "share": 50, "cations": 4}, "added_cations_1e14_per_cm2": {"Yb": 1.81, "Zr": 1.81}, "method": "Learned potentials made this structure. NEP89 quenched the two films, and PET-MAD relaxed them, and then, with every mass set to 25 u, melted the middle of the stack at 5000 K, held it at 3200 K for 4.5 ps, cooled it to 1400 K in 9 ps and then to 100 K, and relaxed it. r²SCAN in VASP at 420 eV (PAW, Γ point, dipole correction) then relaxed it for up to 12 steps, towards 0.12 eV/Å. Atoms tagged 0 stayed where the potentials put them, and those tagged 2 moved as one body. A threshold shift is the vacuum step of a blank, which is the same stack with a layer of HfO₂, less this stack's. The learned potential is poor for open 4f shells, so it melted Lu in place of Yb, and only the DFT relaxation tells the two apart. There Yb is trivalent, with its 4f electrons held in the core, so their levels are left out of the gap. Our DFT code has no PAW file of Eu, Gd or Yb with 4f in the core, so VASP calculated these cells. The undoped ones are our DFT code's. The blank's layer has as many cations as this one. What HSE06 adds to the blank is taken from a blank with eight. No cell was tested for whether bonds still join the silica to the hafnia.", "check_against_measurements": "At this dose the method failed its check. With La, Al and Y, mean shifts from the blank were 0.165 V off, where predicting no shift gives 0.166, though the three came out in the measured order. From the stack with no layer, which wasn't the check's zero, they were 0.05 V off. The measured values were interpolated or scaled from other doses, and the other elements and quantities are unchecked at this one. No measured shift was compared for Yb. No measured shift was compared for Zr.", "limits": "There is no silicon channel, gate metal or fixed charge, and the layer was put at the interface by hand. The potentials have no explicit long-range electrostatics. PET-MAD's energies favour large dipoles more than r²SCAN's do, so it probably exaggerates differences between layers. The slab's free faces can set its gap. The melt's height is fixed by an assumed volume for each oxide, which the added thickness mostly repeats.", "note": "This is one small glass. Its step scatters from glass to glass by 0.6 to 1.2 V, depending on the layer, so only the mean of many is a prediction. A state's shares are of its weight inside VASP's PAW spheres, and another division would give other shares.", "zero_of_the_shifts": "The blank only adds HfO₂ to HfO₂, which should shift nothing, yet its vacuum step lies 0.21 ± 0.05 V from that of the stack with no layer, for an unknown cause. So the zero of these shifts is unsure by about that much, and those from the blank were mostly more negative than the measured ones. This layer's mean shift is negative from the blank and positive from the stack with no layer, so the calculation doesn't show which way it moves a threshold.", "threshold_shift_of_all_cells_V": {"mean": -0.121, "standard_error": 0.069, "cells": 128, "mean_from_the_stack_with_no_layer": 0.092}, "r2SCAN": {"vacuum_step_hafnia_less_silica_eV": -1.56, "slab_gap_eV": 3.954, "highest_filled_state_shares": {"Si": 0.0, "O": 0.93, "Hf": 0.06, "Yb": 0.01, "Zr": 0.0}, "lowest_empty_state_shares": {"Si": 0.0, "O": 0.14, "Hf": 0.86, "Yb": 0.0, "Zr": 0.0}, "threshold_shift_V": 0.328, "largest_force_left_eV_per_angstrom": 0.093, "dopants": {"Yb": {"effective_coordination_number": 5.9, "oxygen_bond_angstrom": 2.207, "share_of_its_oxygens_on_Si": 0.45, "share_of_its_oxygens_on_Hf": 0.73}, "Zr": {"effective_coordination_number": 5.34, "oxygen_bond_angstrom": 2.105, "share_of_its_oxygens_on_Si": 0.38, "share_of_its_oxygens_on_Hf": 0.69}}, "Si_O_Si_bridges": 41, "oxygens_on_one_Si": 14, "O_O_bonds": 0}, "structure_from_the_learned_potentials": {"cell_angstrom": [10.5, 10.5, 28.0], "elements": "Si Si O O Si O Si O Si Si O O O O O O Si O O Si O O Si O O O O O Si O O O O Si O O Si Si O O Si O Si Si O O Si Si O O O O O O Si O O O O O O O Si O O Si O Si Si O O Si O O O Hf Hf O Hf Hf O Hf Hf O O O O O O Hf O O O O O O O O O Hf Hf O O O Hf Hf O O O Hf O O O O Hf O Hf O O Hf Hf O Hf Hf Hf Hf O O O O O Hf O Hf O O O O O Hf O O O Hf O O O O O Yb O Zr Yb Zr O", "tags": "10101111000111100010000110110000000110011110001110101001110001100001000111221222111212212211122122212112111212222121112212112121112222112121112211111111111", "positions_angstrom": [[1.755, 1.367, 12.234], [3.743, 7.962, 6.23], [9.635, 10.088, 12.978], [6.683, 7.696, 8.125], [9.092, 8.724, 12.295], [1.254, 7.755, 9.607], [6.26, 8.455, 11.166], [2.725, 5.626, 9.267], [7.82, 4.75, 7.283], [2.595, 2.684, 7.56], [5.491, 1.182, 6.396], [6.14, 0.873, 17.487], [5.136, 3.903, 12.824], [4.865, 8.846, 11.943], [6.44, 9.594, 10.01], [7.615, 5.301, 8.802], [2.109, 6.927, 8.54], [10.08, 1.79, 8.396], [6.205, 6.958, 10.516], [6.416, 6.373, 9.01], [4.412, 10.348, 8.358], [3.906, 3.559, 7.879], [4.159, 0.345, 6.822], [7.482, 8.517, 12.233], [6.262, 5.414, 14.975], [9.396, 4.462, 7.12], [4.393, 0.383, 13.631], [4.691, 0.727, 10.903], [6.806, 7.455, 6.513], [1.114, 6.364, 7.408], [6.284, 1.548, 8.893], [2.072, 2.208, 8.996], [2.573, 7.153, 5.378], [4.028, 4.717, 9.0], [5.128, 5.672, 8.347], [0.673, 1.554, 11.026], [10.49, 8.751, 9.411], [6.64, 1.864, 7.327], [7.368, 5.939, 6.258], [2.972, 2.404, 12.114], [3.912, 0.156, 15.192], [1.102, 1.099, 13.67], [9.938, 4.019, 15.475], [9.496, 8.738, 6.585], [3.752, 9.564, 5.93], [1.523, 3.654, 6.886], [4.176, 10.312, 12.145], [0.762, 1.311, 9.418], [4.421, 3.96, 10.364], [0.493, 5.216, 5.19], [5.906, 2.824, 15.039], [6.892, 3.44, 7.05], [8.9, 5.252, 15.779], [9.544, 8.254, 8.146], [1.056, 6.641, 5.816], [9.604, 8.687, 10.746], [0.724, 10.195, 9.213], [2.492, 10.295, 12.026], [3.296, 7.754, 7.794], [2.926, 1.389, 6.669], [8.011, 1.134, 6.93], [2.727, 4.933, 12.147], [3.824, 3.803, 11.869], [10.473, 7.84, 5.633], [5.292, 7.533, 5.898], [9.605, 1.288, 6.902], [10.063, 10.273, 6.52], [5.463, 0.304, 9.53], [0.107, 3.94, 6.182], [7.954, 8.522, 6.043], [10.096, 2.412, 5.794], [5.278, 4.218, 14.434], [8.183, 7.775, 16.681], [8.328, 9.598, 18.521], [1.882, 4.093, 20.993], [8.601, 0.592, 22.375], [7.15, 2.243, 16.444], [4.6, 7.598, 20.799], [3.355, 0.595, 22.384], [6.016, 2.344, 21.274], [7.928, 0.276, 15.894], [1.521, 9.295, 17.102], [2.083, 2.196, 17.367], [9.852, 4.097, 20.789], [5.753, 7.457, 17.071], [9.851, 0.595, 20.792], [4.651, 2.348, 22.751], [0.395, 0.771, 16.966], [4.6, 0.598, 20.797], [0.768, 5.845, 21.274], [6.269, 4.035, 17.329], [3.752, 4.72, 14.785], [8.564, 2.396, 18.145], [9.85, 7.596, 20.79], [1.881, 7.596, 20.994], [2.592, 9.65, 15.206], [9.899, 2.347, 22.749], [7.459, 9.346, 22.798], [7.458, 5.84, 22.803], [6.737, 9.431, 16.965], [6.016, 9.345, 21.276], [3.332, 2.376, 18.899], [5.844, 5.858, 19.146], [2.208, 2.345, 22.81], [9.282, 7.779, 18.652], [9.705, 0.7, 18.656], [3.388, 5.778, 18.969], [2.209, 9.345, 22.809], [0.401, 9.445, 19.057], [3.353, 7.595, 22.386], [7.13, 0.594, 20.983], [4.601, 4.102, 20.799], [1.88, 0.595, 20.996], [5.504, 9.32, 19.006], [0.768, 2.344, 21.278], [5.726, 2.427, 19.304], [7.003, 5.869, 16.782], [2.831, 7.814, 17.627], [9.9, 9.341, 22.749], [8.604, 7.591, 22.375], [9.641, 4.089, 18.708], [7.457, 2.342, 22.798], [4.597, 0.756, 18.754], [4.559, 7.429, 18.687], [0.767, 9.344, 21.278], [2.133, 5.467, 13.955], [7.131, 4.095, 20.984], [0.204, 9.197, 15.362], [5.098, 9.808, 15.873], [2.898, 4.088, 17.248], [7.127, 7.592, 20.991], [3.353, 4.094, 22.385], [9.899, 5.842, 22.746], [8.604, 4.092, 22.374], [0.573, 5.587, 19.137], [0.517, 2.339, 19.135], [4.65, 5.845, 22.761], [0.283, 3.854, 16.934], [2.207, 5.845, 22.805], [4.604, 4.081, 18.658], [2.795, 0.103, 17.994], [8.526, 5.791, 18.444], [4.652, 9.347, 22.755], [6.013, 5.842, 21.282], [8.999, 2.687, 15.327], [0.452, 4.261, 14.254], [1.323, 6.271, 15.674], [0.236, 7.576, 17.4], [9.899, 7.657, 13.235], [9.769, 0.682, 14.864], [2.125, 7.434, 13.402], [1.864, 5.867, 17.588], [9.851, 7.178, 15.367], [1.272, 9.116, 13.588], [3.374, 1.525, 15.924]]}, "structure_after_r2SCAN": {"cell_angstrom": [10.5, 10.5, 28.0], "elements": "Si Si O O Si O Si O Si Si O O O O O O Si O O Si O O Si O O O O O Si O O O O Si O O Si Si O O Si O Si Si O O Si Si O O O O O O Si O O O O O O O Si O O Si O Si Si O O Si O O O Hf Hf O Hf Hf O Hf Hf O O O O O O Hf O O O O O O O O O Hf Hf O O O Hf Hf O O O Hf O O O O Hf O Hf O O Hf Hf O Hf Hf Hf Hf O O O O O Hf O Hf O O O O O Hf O O O Hf O O O O O Yb O Zr Yb Zr O", "tags": "10101111000111100010000110110000000110011110001110101001110001100001000111221222111212212211122122212112111212222121112212112121112222112121112211111111111", "positions_angstrom": [[1.692, 1.449, 12.226], [3.743, 7.962, 6.23], [9.549, 10.142, 12.903], [6.683, 7.696, 8.125], [9.028, 8.758, 12.245], [1.256, 7.768, 9.6], [6.189, 8.468, 11.166], [2.723, 5.624, 9.255], [7.82, 4.75, 7.283], [2.595, 2.684, 7.56], [5.491, 1.182, 6.396], [6.033, 1.034, 17.418], [5.036, 4.066, 12.803], [4.795, 8.884, 11.935], [6.402, 9.609, 10.02], [7.615, 5.301, 8.802], [2.109, 6.927, 8.54], [10.08, 1.79, 8.396], [6.164, 6.971, 10.511], [6.416, 6.373, 9.01], [4.412, 10.348, 8.358], [3.906, 3.559, 7.879], [4.159, 0.345, 6.822], [7.422, 8.541, 12.222], [6.1, 5.578, 14.968], [9.396, 4.462, 7.12], [4.296, 0.447, 13.603], [4.642, 0.761, 10.887], [6.806, 7.455, 6.513], [1.114, 6.364, 7.408], [6.284, 1.548, 8.893], [2.072, 2.208, 8.996], [2.573, 7.153, 5.378], [4.028, 4.717, 9.0], [5.128, 5.672, 8.347], [0.624, 1.628, 11.008], [10.487, 8.755, 9.407], [6.64, 1.864, 7.327], [7.368, 5.939, 6.258], [2.92, 2.47, 12.131], [3.755, 0.284, 15.151], [0.997, 1.18, 13.641], [9.771, 4.155, 15.381], [9.496, 8.738, 6.585], [3.752, 9.564, 5.93], [1.523, 3.654, 6.886], [4.101, 10.353, 12.121], [0.756, 1.325, 9.419], [4.384, 3.968, 10.371], [0.493, 5.216, 5.19], [5.72, 2.979, 15.016], [6.892, 3.44, 7.05], [8.727, 5.37, 15.757], [9.544, 8.254, 8.146], [1.056, 6.641, 5.816], [9.563, 8.682, 10.714], [0.715, 10.206, 9.238], [2.414, 10.368, 12.002], [3.296, 7.754, 7.794], [2.926, 1.389, 6.669], [8.011, 1.134, 6.93], [2.598, 4.99, 12.081], [3.732, 3.884, 11.855], [10.473, 7.84, 5.633], [5.292, 7.533, 5.898], [9.605, 1.288, 6.902], [10.063, 10.273, 6.52], [5.441, 0.324, 9.535], [0.107, 3.94, 6.182], [7.954, 8.522, 6.043], [10.096, 2.412, 5.794], [5.124, 4.389, 14.41], [8.047, 7.923, 16.634], [8.17, 9.776, 18.428], [1.681, 4.254, 20.862], [8.4, 0.752, 22.244], [7.008, 2.396, 16.366], [4.399, 7.758, 20.668], [3.154, 0.755, 22.253], [5.815, 2.504, 21.143], [7.771, 0.404, 15.785], [1.359, 9.438, 17.032], [1.906, 2.347, 17.282], [9.651, 4.257, 20.658], [5.618, 7.632, 16.993], [9.65, 0.755, 20.662], [4.45, 2.508, 22.62], [0.224, 0.916, 16.856], [4.4, 0.758, 20.666], [0.567, 6.005, 21.144], [6.136, 4.173, 17.272], [3.587, 4.902, 14.708], [8.423, 2.561, 18.028], [9.648, 7.756, 20.658], [1.68, 7.756, 20.863], [2.45, 9.761, 15.153], [9.698, 2.507, 22.618], [7.258, 9.506, 22.667], [7.257, 6.0, 22.672], [6.602, 9.595, 16.891], [5.814, 9.505, 21.146], [3.168, 2.517, 18.789], [5.678, 6.019, 19.014], [2.007, 2.505, 22.679], [9.118, 7.949, 18.548], [9.535, 0.866, 18.54], [3.249, 5.938, 18.827], [2.008, 9.505, 22.678], [0.218, 9.609, 18.94], [3.152, 7.755, 22.255], [6.929, 0.754, 20.852], [4.4, 4.262, 20.668], [1.68, 0.755, 20.865], [5.334, 9.482, 18.918], [0.567, 2.504, 21.147], [5.535, 2.575, 19.186], [6.837, 6.022, 16.776], [2.674, 7.984, 17.54], [9.699, 9.501, 22.618], [8.403, 7.751, 22.244], [9.492, 4.257, 18.59], [7.256, 2.502, 22.667], [4.43, 0.905, 18.626], [4.394, 7.602, 18.567], [0.566, 9.504, 21.146], [1.99, 5.634, 13.841], [6.93, 4.255, 20.853], [0.056, 9.311, 15.306], [4.918, 9.963, 15.892], [2.74, 4.218, 17.149], [6.926, 7.752, 20.86], [3.152, 4.254, 22.254], [9.698, 6.002, 22.615], [8.403, 4.252, 22.243], [0.427, 5.711, 19.027], [0.345, 2.491, 19.025], [4.449, 6.005, 22.63], [0.136, 3.994, 16.829], [2.006, 6.005, 22.674], [4.42, 4.219, 18.542], [2.612, 0.262, 17.906], [8.379, 5.955, 18.385], [4.451, 9.507, 22.624], [5.812, 6.002, 21.151], [8.856, 2.807, 15.222], [0.279, 4.46, 14.168], [1.197, 6.454, 15.558], [0.098, 7.696, 17.341], [9.838, 7.712, 13.203], [9.618, 0.783, 14.777], [2.09, 7.574, 13.265], [1.716, 6.019, 17.473], [9.694, 7.292, 15.323], [1.171, 9.214, 13.54], [3.204, 1.664, 15.846]]}, "run_times": ["melt and quench of 2 cells with the learned potential PET-MAD, 64 runs (155 atoms): 2,494 to 3,785 s each on 4 vCPUs (AMD EPYC, Intel Xeon).", "r²SCAN relaxation in VASP, 128 runs (155 atoms): 905 to 5,719 s each on 16 vCPUs (AMD EPYC, Intel Xeon).", "HSE06 single point in VASP, 4 runs (155 atoms): 1,157 to 1,692 s each on 16 vCPUs (AMD EPYC, Intel Xeon)."]}